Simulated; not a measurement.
{"property": "core-level binding energies and their shifts (XPS)", "surface": "hydroxylated monoclinic HfO₂(001), with 7.6 bridging OH per nm²", "species": "CO (carbon monoxide), adsorbed whole. Its C is bonded to 1 Hf of the surface.", "structure_from": "r²SCAN+rVV10 in our DFT code relaxed it, after a search with a learned potential. It's the lowest structure found in which the adsorbate stays whole, and its reactions, which may lead lower, weren't searched for. In that functional it lies at -0.46 eV from the clean slab and the free adsorbate.", "series": ["Core levels after adsorption of light diatomic gases on hydroxylated monoclinic HfO₂(001), with 7.6 bridging OH per nm², changing the molecule", "Core levels after adsorption of CO on hydroxylated HfO₂, changing its form and face", "Core levels after adsorption of CO on monoclinic HfO₂(001), changing how the surface is ended"], "slab": "The slab was cut from the bulk crystal, with 4 trilayers, of which the lowest is held. Water was split on it, at places that were sought with the learned potential PET-MAD and ranked in r²SCAN+rVV10. Its back has the same ending, which is held too. Here its cell has 16 H, 73 O, 32 Hf and C in all, on 1.06 nm², which makes 0.95 of the added species per nm².", "definition": "A binding energy is the energy that takes one electron out of that atom's core shell, with the other electrons relaxed and the nuclei held, as in the main line of an X-ray photoelectron spectrum (XPS). It counts from the clean face's vacuum level, with the substrate's own lines held where they are on the clean face, as spectra are aligned in practice. A measured spectrum counts from the sample's Fermi level, and so lies several eV lower, so it's the distances between the lines here, the substrate's included, that compare with one. A shift is this line less the other, so that a positive one is a higher binding energy. Its initial-state part is the change in the depth of the shell's Kohn–Sham level without a hole, and its final-state part is the rest, which is negative where the hole is better screened. Satellites, multiplets and vibrations are left out.", "method": "Plane-wave PAW DFT in VASP 6.6.1, in r²SCAN, HSE06 and PBEsol, all on that one structure, with a cutoff of 450 eV, real-space projectors, Gaussian smearing of 0.05 eV, the Γ point, and the Coulomb kernel cut off across the vacuum. The PAW files are H, O, Hf_sv_GW and C. Each energy is the difference of two self-consistent total energies, with and without the hole (ΔSCF). The hole is spherical and has no spin, and the rest of the core is frozen. The runs have no spin. The electron leaves the slab. Our own classical correction turns the thin slab, with a hole in every cell, into a thick solid with one hole. It treats the hole as a charge in a layered dielectric (after Komsa and Pasquarello, Phys. Rev. Lett. 110, 095505, 2013), whose permittivity is the slab's own answer to a field in r²SCAN. With a hole the bands' fillings are held, with few or no empty bands, so VASP's warnings of too few bands and of their order are expected. The energy is minimised until a step gains under 3 meV, or for at most 16 steps (twice, if those still gain over 30), in PBEsol from the ground state's orbitals, and then in each other functional from the last one's. That aims at the state which grows out of the ground state, though where the hole pulls an empty level down, electrons can drift into it. Charges are Bader's, from critic2, and count the hole's own. They're only a rough guide to a shift, since a hole makes its atom's basin swell, and the border between two atoms of one element moves easily. So a species' gain of Bader electrons overstates what the hole draws from the slab, most of all where its atom is bonded to the surface. A bond here is a distance within about 0.4 Å of the sum of two covalent radii.", "scale": "The calculation gives only differences, so each functional is made to match one measured line of each element, which no shift depends on: C 1s at 290.84 eV in CH4 gas (as given by Wang and Chong, 2025); O 1s at 539.9 eV in H2O gas (as given by Ozaki et al., 2016); Hf 4f7/2 at 14.2 eV from the Fermi level in hafnium (as given by the X-Ray Data Booklet), with HSE06 made to match r²SCAN on HfCl4 gas instead. ", "known_errors": "Our lab check was on OH, water and small molecules on oxides, half of them on TiO₂. r²SCAN missed 14 measured shifts between two lines of one element in one sample by 0.30 eV on average, or 11% of their mean size (HSE06 by 0.31 eV and PBEsol by 0.29 eV), and by 1.1 at most, and had the right sign in 14 of the 14 of 0.2 eV or more. It missed 4 distances between lines of unlike elements by 0.34 eV on average, or 0.16% (HSE06 by 0.26 eV and PBEsol by 0.53 eV), and by 0.5 at most. That met our own marks. It had no case like this one, with such a species on this sort of substrate, so these values' errors may be larger. A transition metal's own line in a compound is less sure: r²SCAN missed 6 measured shifts of Ti, Cr, Fe and Co between gases by 0.45 eV on average, or 18% (HSE06 by 0.30 eV). The scale of Hf is set in a metallic crystal, and carries over to other materials less well. On such scales r²SCAN's binding energies of gases were off from measurements by -0.1 to +0.1 eV for Sn, -1.2 to -0.3 eV for Ti, -1.1 to -0.3 eV for Cr, +0.3 to +0.4 eV for Fe and +0.2 to +0.9 eV for Co (at most 0.3%), and no other element was tested. A distance between such a line and another element's has that error too, and shifts between like compounds should be surer. On the molecules by which we chose the PAW files, r²SCAN's shifts differed on average from those of all-electron PySCF, whose whole core relaxes, by 0.05 eV for C (1%; 10 molecules; 0.03 eV in the final-state part alone), 0.03 eV for O (2%; 8 molecules; 0.05 eV in the final-state part alone) and 0.04 eV for Hf (2%; 3 molecules; 0.25 eV in the final-state part alone). In tests on a few insulators and semiconductors, a line moved by 0.03 eV on average and 0.16 at most with the holes twice as far apart, at the same coverage (21 holes, in PBEsol); by 0.03 eV on average and 0.10 at most with a thicker slab (9 holes, in PBEsol); by 0.01 eV on average and 0.08 at most with a finer k-mesh (15 holes, in PBEsol); by 0.03 eV on average and 0.13 at most with a cutoff of 600 eV and exact projectors (9 holes, in r²SCAN). Between our thin slabs of one compound, the distance of the substrate's own lines from each other varies by up to about 0.4 eV (0.7 in SrTiO₃). No shift of a surface species from a free molecule was checked against measurements, and such a one also has the error of the face's vacuum level. The lines are for this coverage, and include the field of the species in the other cells. In three PBEsol tests outside metals, a quarter of the coverage moved a line by 0.14 to 0.37 eV, or 14 to 27% of the species' change to the vacuum level. A line also depends on its structure: bonds 0.02 Å shorter moved one molecule's Hf 4f by 0.22 eV.", "substrate": {"about": "Its own lines are of a hole on one atom near the clean slab's middle, which is only 5 Å under its outermost atoms, moved by their initial-state shifts to the mean of that element's atoms there.", "binding_energy_eV": {"Hf 4f7/2": {"r²SCAN": 21.39, "HSE06": 21.39, "PBEsol": 21.0}, "O 1s": {"r²SCAN": 535.3, "HSE06": 535.31, "PBEsol": 535.4}}, "standard_deviation_of_those_atoms'_levels_in_r²SCAN_eV": {"Hf": 0.03, "O": 0.16}, "electronic_permittivity_in_the_slab's_middle_in_r²SCAN": 4.3, "change_of_the_vacuum_level_from_the_clean_face's_in_r²SCAN_eV": -0.26}, "lines": [{"line": "C 1s", "atom": "C1", "which_is": "C in CO, bonded to O, and to Hf of the surface", "atoms_like_it_with_itself": 1, "bond_lengths_ang": {"O": [1.12], "surface Hf": [2.52]}, "height_over_the_clean_face's_outermost_heavy_atom_ang": 1.1, "binding_energy_eV": {"r²SCAN": null, "HSE06": null, "PBEsol": null}}, {"line": "O 1s", "atom": "O2", "which_is": "O in CO, bonded to C", "atoms_like_it_with_itself": 1, "bond_lengths_ang": {"C": [1.12]}, "height_over_the_clean_face's_outermost_heavy_atom_ang": 2.1, "doubt": "Its energy was slow to settle, probably as electrons drifted into a level that the hole pulls down. So every functional's value may include some or all of that transfer, and a measured line may be split, or lie higher. ", "binding_energy_eV": {"r²SCAN": 540.45, "HSE06": 540.77, "PBEsol": 540.3}, "shifts": [{"from": "the substrate's own line", "eV": {"r²SCAN": 5.15, "HSE06": 5.45, "PBEsol": 4.9}, "initial-state_part_in_r²SCAN_eV": 3.73, "final-state_part_in_r²SCAN_eV": 1.42}, {"from": "free CO's O bonded to C", "eV": {"r²SCAN": -2.2, "HSE06": -1.84, "PBEsol": -2.44}, "initial-state_part_in_r²SCAN_eV": 0.63, "final-state_part_in_r²SCAN_eV": -2.83}], "in_r²SCAN": {"bader_charge_without_and_with_the_hole_e": [-1.13, -0.65], "species'_gain_of_bader_electrons_with_the_hole": 0.49, "correction_for_the_hole's_images_already_included_eV": 3.22}}, {"line": "Hf 4f7/2", "atom": "Hf3", "which_is": "surface Hf bonded to 6 O, and to C of the species", "atoms_like_it_with_itself": 1, "bond_lengths_ang": {"O": [1.99, 2.06, 2.09, 2.14, 2.17, 2.23], "species C": [2.52]}, "height_over_the_clean_face's_outermost_heavy_atom_ang": -1.1, "binding_energy_eV": {"r²SCAN": 21.44, "HSE06": 21.43, "PBEsol": 21.05}, "shifts": [{"from": "the substrate's own line", "eV": {"r²SCAN": 0.04, "HSE06": 0.05, "PBEsol": 0.04}, "initial-state_part_in_r²SCAN_eV": -0.17, "final-state_part_in_r²SCAN_eV": 0.21}], "in_r²SCAN": {"bader_charge_without_and_with_the_hole_e": [2.62, 2.76], "correction_for_the_hole's_images_already_included_eV": 2.92}}], "agreement_of_the_functionals": {"shifts_whose_sign_they_agree_on": 2, "shifts_whose_sign_they_disagree_on": 0, "other_shifts_within_0.1_eV_of_zero_in_one_or_more": 1, "their_mean_span": "0.39 eV, or 16% of the shifts' mean size"}, "clean_face's_top_atoms'_binding_energies_in_r²SCAN_eV": ["O bonded to H and 2 Hf, 0.0 Å deep: 536.45", "Hf bonded to 6 O, 1.2 Å deep: 21.38", "Hf bonded to 7 O, 1.5 Å deep: 21.54", "O bonded to 2 Hf, 0.3 Å deep: 534.67", "O bonded to 3 Hf, 1.7 Å deep: 535.20", "O bonded to 4 Hf, 2.8 Å deep: 535.68", "O bonded to H and 2 Hf, 0.7 Å deep: 536.60"], "structure": {"about": "In Å, with z along the outward normal. The atoms with lines are numbered, and the rest of the species and the slab's nearest atoms follow.", "cell_ang": [[10.179, 0.0, 0.0], [0.0, 10.368, 0.0], [0.0, 0.0, 24.0]], "atoms": ["C1 0.00 0.00 0.00", "O2 0.03 0.53 0.99", "Hf3 -0.66 -0.95 -2.24", "O -2.18 0.03 -1.41", "O 0.59 0.57 -2.84", "O -1.21 -2.41 -3.63", "O -1.48 -2.54 -1.06", "O 1.19 -2.01 -1.83", "O -1.69 0.10 -3.91", "H 1.79 -1.41 -1.35", "H -0.92 -3.20 -0.65", "H -3.30 -1.30 -1.42", "H -1.66 2.63 -0.25", "O -1.42 2.58 -1.18", "Hf -2.74 1.56 -2.58", "O 3.07 0.09 -1.38", "Hf -2.71 -3.61 -2.55", "Hf -0.11 1.20 -4.83", "O -3.93 -1.98 -1.78", "Hf -2.33 -1.42 -5.26"]}, "run_times": ["the ground state of a slab in VASP, in PBEsol and then r²SCAN and then HSE06, with its answer to a field (122 atoms): 2,440 s on 16 vCPUs (AMD EPYC).", "a core hole of a slab in VASP, in PBEsol and then r²SCAN and then HSE06, 3 runs (122 atoms): 1,165 to 1,453 s each on 16 vCPUs (Intel Xeon)."]}